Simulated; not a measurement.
{"formula": "Y6AlSe4", "space_group": "Cmcm", "property": "band gap", "method": {"name": "HSE06, without phonons or spin–orbit coupling", "program": "dft", "known_error": "In our tests HSE06 left no gap in two magnets that are measured to have one of about 1 eV or more."}, "notes": ["The calculation keeps the crystal's symmetry, so it could miss a gap that needs orbitals or charges to order, or atoms to pair."], "caution": "The crystal's structure or ground state is in some doubt; see the notes after the results.", "values": {"band_gap_eV": 0.0, "sizes_of_the_largest_moments_within_atomic_spheres_μB": {"Y": 0.12}}, "structure": {"cell": {"a": 3.995, "b": 13.418, "c": 20.612}, "sites": [["Y", "4a", 0, 0, 0], ["Y", "4c", 0, 0.1602, 0.25], ["Y", "8f", 0, 0.2663, 0.5987], ["Y", "8f", 0, 0.4461, 0.1646], ["Al", "4c", 0, 0.8274, 0.25], ["Se", "8f", 0, 0.086, 0.1232], ["Se", "8f", 0, 0.3573, 0.0361]], "relaxed_in": "r²SCAN+rVV10", "starting_structure": "a calculated one from the Alexandria database"}, "ground_state": {"method": "r²SCAN+rVV10", "program": "dft", "energy_above_hull_meV_per_atom": 0, "band_gap_eV": 0.0, "magnetic_order": "antiferromagnetic"}, "notes_on_the_results": {"notes": ["The remaining notes are on the crystal's structure and ground state.", "Only some starts reach its moments, and DFT often gives such a metal moments that the real one lacks, so this one's may not be real."]}, "run_times": {"this_property": ["HSE06 single point with band energies (44 atoms, 6 k-points, bands at 3 k-points, spin-polarised): 75 s on 32 vCPUs (AMD EPYC)."]}}